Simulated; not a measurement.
{"formula": "GaSiS3", "space_group": "P-31m", "property": "lattice thermal conductivity", "of": {"temperature_K": 600}, "method": {"name": "the phonons' Boltzmann equation with three-phonon, four-phonon and isotope scattering, and wave-like tunnelling between branches, on forces from r²SCAN+rVV10", "program": "The DFT code, phono3py 4.13 and FourPhonon 1.3, with our own scripts for the force constants", "known_error": "In our test of r²SCAN+rVV10 near 300 K on 14 crystals of layers or chains, and none of molecules, it was typically a factor of 1.4 from the measured value, and mostly too high."}, "notes": ["The crystal is taken as perfectly ordered, and any mixing of its elements on one kind of site, as in a solid solution, would usually lower the conductivity, and greatly if their masses differ widely.", "The conductivity is a mean over directions, for the perfect lattice as it is at 0 K, whether or not that survives to this temperature.", "The force constants were fitted to the forces in 96 randomly displaced supercells, with Born charges found by perturbation theory with r²SCAN.", "Across weak bonds the value is the least sure: in three layered crystals, other random supercells moved it by 11 to 24%, and the ratio of the best direction to the worst by up to 37%.", "The strongest bonds set the cubic forces' share, which says little of a loosely held atom.", "The carriers' medians are weighted by the heat that each mode carries, and that of the free path needn't be the product of the other two. These medians follow whichever modes still carry the heat, so more scattering can raise them.", "The carriers' speed along a direction is only its part that way, and the figures that name no direction are of the mean.", "Branches are counted from the lowest at each wavevector.", "The phonons' mesh has 1,089 wavevectors, and a listed mode's share of the heat is that of all its equivalent wavevectors together. The modes nearest Γ also stand for the longer waves that the mesh misses, so their shares, and those of the lowest frequencies, depend on the mesh.", "Tunnelling between branches is in the conductivity, and is left out of the shares of the heat and of the medians.", "Wavevectors q are in the reciprocal axes of the conventional cell.", "The remaining notes are on the crystal's structure and ground state.", "The gap in r²SCAN+rVV10 is typically 20 to 30% too narrow, by our tests."], "caution": "Some of these results are doubtful; see the notes after them.", "values": {"conductivity_W_per_m_K": 1.8, "conductivity_by_axis_W_per_m_K": {"a": 2.2, "b": 2.2, "c": 0.85}, "isotopically_pure_conductivity_W_per_m_K": 1.8, "conductivity_in_100_nm_grains_W_per_m_K": 1.4, "conductivity_by_axis_within_one_100_nm_grain_W_per_m_K": {"a": 1.9, "b": 1.9, "c": 0.57}, "frequency_below_which_heat_is_carried_in_100_nm_grains_cm-1": {"50%": 45, "90%": 159}, "percent_of_heat_by_the_lowest_three_branches_in_100_nm_grains": 77, "lattice_thermal_diffusivity_mm2_per_s": 0.9, "isochoric_heat_capacity_MJ_per_m3_K": 1.99, "heat_carriers": {"median_free_path_nm": 26, "median_speed_km_per_s": 3.1, "median_lifetime_ps": 5.9, "percent_of_heat_capacity_that_carries_half_the_heat": 0.56}, "heat_carriers_along_the_best_direction": {"median_speed_km_per_s": 3.1, "median_lifetime_ps": 4.8, "percent_of_heat_capacity_that_carries_half_the_heat": 0.33}, "heat_carriers_along_the_worst_direction": {"median_speed_km_per_s": 2.3, "median_lifetime_ps": 18, "percent_of_heat_capacity_that_carries_half_the_heat": 0.09}, "frequency_below_which_heat_is_carried_cm-1": {"50%": 43, "90%": 152}, "percent_of_heat_by_frequency_cm-1": {"0 to 25": 21, "25 to 50": 43, "50 to 75": 14, "75 to 100": 7, "100 to 125": 2, "125 to 150": 3, "150 to 175": 4, "175 to 200": 1, "200 to 225": 2, "over 225": 4}, "percent_of_heat_by_branch": {"1": 27, "2": 26, "3": 29, "4": 4, "5": 1, "6": 1, "7 to 30": 13}, "modes_that_carry_the_most_heat": [{"branch": 3, "at": "q = (1/11, 0, 1/9)", "equivalent_wavevectors": 12, "frequency_cm-1": 41, "speed_km_per_s": 6.5, "lifetime_ps": 6.6, "percent_of_heat": 6.9}, {"branch": 1, "at": "q = (1/11, 0, 1/9)", "equivalent_wavevectors": 12, "frequency_cm-1": 19, "speed_km_per_s": 2.7, "lifetime_ps": 37, "percent_of_heat": 6.1}, {"branch": 2, "at": "q = (1/11, 0, 1/9)", "equivalent_wavevectors": 12, "frequency_cm-1": 24, "speed_km_per_s": 3.8, "lifetime_ps": 14, "percent_of_heat": 4.7}, {"branch": 3, "at": "q = (1/11, 0, 0)", "equivalent_wavevectors": 6, "frequency_cm-1": 40, "speed_km_per_s": 6.7, "lifetime_ps": 7.1, "percent_of_heat": 4.3}, {"branch": 3, "at": "q = (1/11, 0, 2/9)", "equivalent_wavevectors": 12, "frequency_cm-1": 43, "speed_km_per_s": 5.9, "lifetime_ps": 6.2, "percent_of_heat": 4.2}, {"branch": 2, "at": "q = (1/11, 0, 4/9)", "equivalent_wavevectors": 12, "frequency_cm-1": 45, "speed_km_per_s": 5.8, "lifetime_ps": 5.7, "percent_of_heat": 3.6}, {"branch": 2, "at": "q = (1/11, 0, 0)", "equivalent_wavevectors": 6, "frequency_cm-1": 23, "speed_km_per_s": 3.9, "lifetime_ps": 15, "percent_of_heat": 3.1}, {"branch": 2, "at": "q = (1/11, 0, 1/3)", "equivalent_wavevectors": 12, "frequency_cm-1": 43, "speed_km_per_s": 5.0, "lifetime_ps": 6.3, "percent_of_heat": 2.8}], "heat_capacity_weighted_anharmonic_linewidth_percent_of_frequency": 7.4, "cubic_forces_at_classical_thermal_displacements_percent_of_harmonic": 21, "four_phonon_percent_of_heat_carrying_phonons_scattering": 12, "tunnelling_percent_of_conductivity": 16}, "structure": {"cell": {"a": 5.981, "c": 6.436}, "sites": [["Ga", "2c", "1/3", "2/3", 0], ["Si", "2e", 0, 0, 0.173], ["S", "6k", 0.3483, 0, 0.2448]], "relaxed_in": "r²SCAN+rVV10", "starting_structure": "a guess, made by putting other elements into a structure that a learned potential had relaxed, and scaling its cell"}, "ground_state": {"method": "r²SCAN+rVV10", "program": "dft", "energy_above_hull_meV_per_atom": 107, "magnetic_order": "none"}, "notes_on_the_results": {"notes": ["The conductivity would be 14% higher without four-phonon scattering, and 2% lower in the relaxation-time approximation.", "Our own correction for the longest sound waves, which phono3py's mesh samples poorly, gives 10% of the conductivity.", "The grains' walls are taken to scatter every phonon. The conductivity in grains includes 0.29 W/(m K) of tunnelling, which was calculated again with the walls' scattering added to the modes' widths. The values by axis within one grain include tunnelling.", "Tunnelling isn't calculated again for the mean values without four-phonon scattering and with one isotope of each element, but is held at 0.29 W/(m K).", "By the fitted force constants, the lowest optical mode at Γ is 80 cm⁻¹, moving the atoms mostly along c, with 91% of its kinetic energy on Ga; and the lowest mode of the waves that double the cell, at A, is 20 cm⁻¹, moving the atoms mostly perpendicular to c, with 48% of its kinetic energy on S, 38% on Ga and 14% on Si. Under 40 cm⁻¹ the fit can be off by tens of cm⁻¹, and can hide a weak instability. A mode can be low because its atoms are heavy, so these shares needn't show which atom is held most loosely.", "At 600 K its phonons are strongly damped. Heat then also shifts their frequencies, which is left out, and can change the value by a third or more.", "A separate calculation of its harmonic spectrum, by frozen waves, found no imaginary mode at its own wavevectors."]}, "run_times": {"this_property": ["Drawing of randomly displaced supercells: 1 s on 4 vCPUs (AMD EPYC).", "r²SCAN+rVV10 single point, 92 runs: from 4 s (30 atoms, 12 k-points) to 15 s (50 atoms, 18 k-points) on 16 vCPUs (AMD EPYC), summing to 12 min.", "r²SCAN+rVV10 single point, 8 runs (30 atoms): from 11 s (2×2×2 k-mesh) to 16 s (9 k-points) on 4 vCPUs (AMD EPYC), summing to 1.8 min.", "r²SCAN DFPT permittivity and Born charges with their ground state (10 atoms, 81 k-points, further k-points of its own for the field's response): 11 s on 16 vCPUs (AMD EPYC).", "phono3py and FourPhonon, phonon Boltzmann transport with three-phonon scattering and randomly sampled four-phonon processes, after a fit of force constants to given forces (10 atoms, 1,089 three-phonon q-points): 7.7 min on 16 vCPUs (AMD EPYC).", "Together these used 5.5 vCPU-hours."]}}